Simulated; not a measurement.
{"formula": "BiFeVO5", "space_group": "P-1", "property": "magnetic ground state among collinear orders", "method": {"name": "r²SCAN+U (U = 2.5 eV on Fe and 1 eV on V)", "program": "dft", "known_error": "On oxides and halides with a U in our tests, it told rightly whether a magnet has a net moment or is an antiferromagnet in 158 of 184, missed measured ordered moments by 0.3 μB on average, and gave an order to 10 of 11 that really have none. Its competing phases and elements may have used any of our builds. Put on one zero, their energies agreed within 0.13 meV per atom in nine of ten, but about one magnetic run in fifty ended in another state."}, "notes": ["The moments are spins alone, and a site's is that within a sphere whose radius is about 0.4 of its atom's shortest bond.", "A label such as O3 counts that element's sites, in the structure's order.", "The values with spin–orbit coupling rest on a further run, with no atom moved and the spins started along c. All the others leave it out.", "In our tests on oxides, the gap in r²SCAN with a U missed measured ones by 0.5 eV on average, and was about as often too wide as too narrow."], "caution": "Some of these results are doubtful; see the notes after them.", "structure": {"cell": {"a": 5.26, "b": 6.953, "c": 6.965, "alpha": 109.37, "beta": 108.09, "gamma": 96.9}, "sites": [["Bi", "2i", 0.0951, 0.2581, 0.0282], ["Fe", "2i", 0.3283, 0.8682, 0.733], ["V", "2i", 0.3423, 0.3152, 0.612], ["O", "2i", 0.0812, 0.2775, 0.3674], ["O", "2i", 0.2296, 0.1567, 0.7318], ["O", "2i", 0.2705, 0.0067, 0.0584], ["O", "2i", 0.3765, 0.7442, 0.4307], ["O", "2i", 0.4333, 0.578, 0.787]], "relaxed_in": "r²SCAN+U (U = 2.5 eV on Fe and 1 eV on V)", "starting_structure": "a calculated one from the Open Quantum Materials Database"}, "values": {"magnetic_order": "antiferromagnetic", "kind_of_order_is_decided_in_this_method": true, "net_moment_μB_per_formula_unit": 0.0, "site_moments_μB": {"Fe": [3.42, -3.42], "O3": [0.05, -0.05]}, "with_spin_orbit": {"sizes_of_spin_moments_μB": {"Fe": 3.42}}, "without_it_on_the_same_k_points": {"sizes_of_spin_moments_μB": {"Fe": 3.42}}, "list_of_orders": [{"order": "the ground state's order (spins opposed in none of the Fe–Fe pairs at 3.31 Å, none at 4.89 Å, all at 4.93 Å and all at 5.14 Å)", "energy_meV_per_magnetic_atom": -2.1}, {"order": "spins opposed in none of the Fe–Fe pairs at 3.31 Å, none at 4.89 Å, all at 4.93 Å and none at 5.14 Å", "energy_meV_per_magnetic_atom": -1.5}, {"order": "spins opposed in none of the Fe–Fe pairs at 3.31 Å, all at 4.89 Å, none at 4.93 Å and none at 5.14 Å", "energy_meV_per_magnetic_atom": -1.0}, {"order": "spins opposed in none of the Fe–Fe pairs at 3.31 Å, all at 4.89 Å, none at 4.93 Å and all at 5.14 Å", "energy_meV_per_magnetic_atom": -1.0}, {"order": "parallel spins", "energy_meV_per_magnetic_atom": 0}, {"order": "spins opposed in all of the Fe–Fe pairs at 3.31 Å, none at 4.89 Å, none at 4.93 Å and none at 5.14 Å", "energy_meV_per_magnetic_atom": 0.2}]}, "ground_state": {"method": "r²SCAN+U", "program": "dft", "energy_above_hull_meV_per_atom": 0}, "notes_on_the_results": {"notes": ["By their coarse meshes of k-points, the list's energies can be several meV off.", "Spins are parallel out to 4.89 Å, and opposed in all of the Fe–Fe pairs at 4.93 Å and in all at 5.14 Å. The spins form alternating (1 −2 0) layers, 3.0 Å apart.", "This is the lowest state found from 17 collinear starts. The list's distances and energies, per Fe, are from rougher runs with fewer k-points, on the structure relaxed from parallel spins. With the full k-points, and relaxed only where that promised a gain, this state lies 2.1 meV per Fe below parallel spins. Relaxing this order promised next to no gain, so its structure is the one to which the parallel start relaxed. The list leaves out further states, from +0.4 up.", "The electrons with a U may settle in several states, and this is the lowest that a search found in this cell."]}}